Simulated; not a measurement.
{"formula": "PuMgBe2H8", "space_group": "P-3", "property": "Bader charges", "method": {"name": "r²SCAN, with Bader's analysis of the density", "program": "our DFT code", "known_error": "In our tests on over 100 crystals, our DFT code's and VASP's mean charges of an element differed by 0.01 e in the median, and by about 0.3 e at most, in perchlorates, where our DFT code's match a calculation with all the electrons."}, "notes": ["Sites are numbered by element in the order of the structure's list, and are given only where an element's atoms differ by 0.05 e or more.", "A Bader charge is not an oxidation state: in a salt it's usually smaller, and in an alloy it also counts how the atoms share the space.", "Our own script averages the atoms' charges, and gives any maximum of the density on a bond between two like atoms of a non-metal or metalloid to those atoms.", "Electrons between the atoms, as in an electride, count as an atom's unless the density has a maximum there.", "The values leave out spin–orbit coupling.", "The remaining notes are on the crystal's structure and ground state.", "A partly filled 5f shell has several states in r²SCAN, and a calculation can end in one that is up to 0.1 eV per atom above the lowest, with another gap and another ranking of the magnetic orders. In our tests, r²SCAN's volumes for metals with moments on plutonium ran from 6% too small to 10% too large.", "The ground state's moments on plutonium are the spins alone, without the orbital moments that spin–orbit coupling brings. The real moments on plutonium, and their order, may be quite different, and in many such metals they vanish.", "DFT can miss strong correlation in the 5f bands of plutonium, so the real states at the Fermi level may be quite different.", "r²SCAN can give a metal moments that are too large, or that the real one lacks, and can choose the wrong order."], "caution": "The crystal's structure or ground state is in some doubt; see the notes after the results.", "structure": {"cell": {"a": 4.413, "c": 6.697}, "sites": [["Pu", "1a", 0, 0, 0], ["Mg", "1b", 0, 0, 0.5], ["Be", "2d", "1/3", "2/3", 0.2491], ["H", "2d", "1/3", "2/3", 0.0328], ["H", "6g", 0.0472, 0.3359, 0.3047]], "relaxed_in": "r²SCAN", "starting_structure": "a calculated one from the Alexandria database"}, "values": {"mean_charges_e": {"Pu": 1.53, "Mg": 1.69, "Be": 1.62, "H": -0.81}, "charges_of_unlike_sites_e": {"H1": -0.76, "H2": -0.82}, "mean_basin_volumes_Å3": {"Pu": 21.1, "Mg": 5.8, "Be": 2.1, "H": 10.2}}, "ground_state": {"method": "r²SCAN", "program": "our DFT code", "energy_above_hull_meV_per_atom": 44, "magnetic_order": "ferromagnetic", "kind_of_order_is_decided_in_this_method": false}, "notes_on_the_results": {"notes": ["The remaining notes are on the crystal's structure and ground state.", "The magnetic order is undecided, since an order that lay near or below parallel spins in rougher runs has no final run on this structure.", "A distortion to a lower symmetry strains the crystal by up to 0.3% and shifts atoms by up to 0.02 Å, which is averaged out in the structure that is given.", "The ground state's bands, in r²SCAN, touch or overlap only slightly, and that functional can close a real gap.", "Spin–orbit coupling takes the ground state's density of states at the Fermi level from 0.05 to 0.13 per eV per atom."]}, "run_times": {"this_property": ["Our DFT code, r²SCAN single point with Bader charges (24 atoms, 396 k-points, spin-polarised): 3.8 min on 16 vCPUs (Intel Xeon)."]}}